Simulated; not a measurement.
{"formula": "Mg2Ni(SeO3)2Cl2", "space_group": "C2/m", "property": "band gap", "method": {"name": "HSE06, without phonons or spin–orbit coupling", "program": "dft", "known_error": "In our tests on 44 magnetic insulators of 3d metals, HSE06 missed the measured gap, mostly an edge of absorption, by 0.7 eV on average, and was usually too wide."}, "notes": ["Whether the gap is direct is judged in the zone of the magnetic cell, which is twice as large as the crystal's primitive cell and folds its bands.", "Excitations within a partly filled d shell can absorb light far below this gap.", "The remaining notes are on the crystal's structure and ground state.", "r²SCAN+U can choose the wrong magnetic order, or give one to a crystal that really has none."], "caution": "The crystal's structure or ground state is in some doubt; see the notes after the results.", "values": {"band_gap_eV": 4.38, "gap_type": "direct", "least_direct_gap_eV": 4.38, "sizes_of_the_largest_moments_within_atomic_spheres_μB": {"Ni": 1.7}}, "structure": {"cell": {"a": 9.324, "b": 6.471, "c": 7.181, "beta": 117.22}, "sites": [["Mg", "4i", 0.4671, 0, 0.2018], ["Ni", "2a", 0, 0, 0], ["Se", "4i", 0.1437, 0, 0.7279], ["Cl", "4i", 0.2906, 0, 0.3746], ["O", "4i", 0.3459, 0, 0.8759], ["O", "8j", 0.076, 0.1879, 0.8382]], "relaxed_in": "r²SCAN+U (U = 2.4 eV on Ni)", "starting_structure": "a calculated one from the Open Quantum Materials Database"}, "ground_state": {"method": "r²SCAN+U", "program": "dft", "energy_above_hull_meV_per_atom": 59, "band_gap_eV": 3.2, "magnetic_order": "antiferromagnetic", "kind_of_order_is_decided_in_this_method": false}, "notes_on_the_results": {"notes": ["The remaining notes are on the crystal's structure and ground state.", "The magnetic order is undecided, since the lowest states are too close to rank with confidence.", "The gap depends on the order: in r²SCAN+U and on the same k-points, another state, with a net moment of 2.0 μB per formula unit, has a gap that is 0.13 eV narrower."]}, "run_times": {"this_property": ["HSE06 single point with band energies (26 atoms, 16 k-points, bands at 3 k-points, spin-polarised): 62 s on 16 vCPUs (Intel Xeon)."]}}